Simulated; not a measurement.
{"formula": "BaCu2SnS4", "space_group": "C2", "property": "piezoelectric response", "method": {"name": "r²SCAN, from the Berry phases and stresses of strained cells, the Born charges and the vibrations at Γ, at 0 K", "program": "dft", "known_error": "In our tests of r²SCAN on three crystals like wurtzite, d₃₃ was 2 to 20% from the measured one, and a soft crystal's coefficients, or those whose electrons' and atoms' parts largely cancel, can be much further off."}, "notes": ["The coefficients are the independent ones of one domain, in Voigt's notation, with x along a and y in the plane of a and b. e is for a held strain, and d for a free crystal. Both change sign in the inverted crystal.", "The values leave out spin–orbit coupling.", "The remaining notes are on the crystal's structure and ground state.", "r²SCAN puts Cu's and Ag's filled d levels too high, so such a compound's gap is typically 0.6 to 1.1 eV too narrow, and can close."], "structure": {"cell": {"a": 10.816, "b": 6.32, "c": 7.514, "beta": 131.18}, "sites": [["Ba", "2a", 0, 0, 0], ["Cu", "4c", 0.2003, 0.9423, 0.6227], ["Sn", "2b", 0, 0.505, 0.5], ["S", "4c", 0.1715, 0.7397, 0.8357], ["S", "4c", 0.1765, 0.2696, 0.4968]], "relaxed_in": "r²SCAN", "starting_structure": "a calculated one from the Alexandria database"}, "values": {"largest_longitudinal_e_C_per_m2": 0.31, "largest_longitudinal_d_pC_per_N": 6.2, "largest_shear_d_pC_per_N": 16.0, "size_of_hydrostatic_d_pC_per_N": 2.2, "largest_longitudinal_g_mV_m_per_N": 64.2, "largest_thickness_coupling_k2_percent": 1.1, "largest_shear_thickness_coupling_k2_percent": 2.0, "largest_clamped_film_e31f_C_per_m2": 0.27, "largest_harvesting_figure_GPa": 0.79, "e_C_per_m2": {"e14": 0.17, "e16": -0.12, "e21": -0.15, "e22": -0.15, "e23": -0.07, "e25": 0.2, "e34": 0.05, "e36": 0.12}, "d_pC_per_N": {"d14": 8.5, "d16": -3.1, "d21": -1.6, "d22": 0.1, "d23": -0.7, "d25": 15.9, "d34": 4.0, "d36": 5.3}, "elastic_constants_GPa": {"C11": 68.0, "C12": 41.7, "C13": 22.1, "C22": 94.6, "C23": 21.4, "C33": 45.5, "C44": 18.3, "C55": 12.3, "C66": 26.4, "C15": -1.6, "C25": -4.5, "C35": -0.2, "C46": -4.8}}, "ground_state": {"method": "r²SCAN", "program": "dft", "energy_above_hull_meV_per_atom": 29, "magnetic_order": "none"}, "notes_on_the_results": {"notes": ["The longitudinal e is largest in size along (x, y, z) = (−0.64, −0.64, 0.42), at +0.31 C/m². Of that, −0.20 comes from the electrons with the atoms held, and +0.51 from the atoms' shifts.", "A plate's most nearly longitudinal thickness vibration has a coupling k² of up to 1.1%, with the plate's normal along (x, y, z) = (−0.65, 0.55, 0.53). Along it, the static permittivity with the cell held is 10.6, and the stiffness against stretching is 75 GPa. A shear thickness vibration's k² is up to 2.0%, with the normal along (x, y, z) = (0.70, 0.70, 0.09). Its motion is along (x, y, z) = (−0.10, 0.12, 0.99), with an e of 0.18 C/m² in size and a stiffness at zero field of 15.4 GPa. The static permittivity along that normal is 11.0.", "In a film that its substrate holds in the plane, the transverse coefficient e₃₁,f, which is the charge on its faces for a stretch in the plane, is up to 0.27 C/m² in size, with the film's normal along (x, y, z) = (0.27, 0.81, 0.52). With that normal, e₃₁,f is −0.27 C/m² for a stretch along (x, y, z) = (0.71, 0.19, −0.67), against −0.03 for one across that. Of the −0.27, +0.20 comes from the electrons with the atoms held, and −0.47 from the atoms' shifts. The harvesting figure e₃₁,f²/ε is up to 0.79 GPa, with the normal along (x, y, z) = (0.29, 0.77, 0.57), where the film's relative permittivity is 10.4.", "In size, the largest longitudinal d is 6.2 pC/N, along (x, y, z) = (−0.65, 0.58, 0.50). The largest voltage coefficient g of a plate with electrodes on its faces, which is d over the free crystal's permittivity, both along its normal, is 64.2 mV m/N, along (x, y, z) = (−0.64, 0.57, 0.52). The largest shear coefficient of any cut is 16.0 pC/N in size, with the field along b, and the shear in the plane normal to the field. The hydrostatic coefficient, which is the polarisation that an equal pressure on all sides gives, is 2.2 pC/N in size. For a field along the polar axis, in whichever sense gives the larger result, the least of the three principal strain coefficients is −6.8 pC/N.", "The remaining notes are on the crystal's structure and ground state.", "The crystal lies 29 meV per atom above another structure of this formula, one from the Materials Project in space group P3_121."]}, "run_times": {"this_property": ["r²SCAN DFPT Γ-point phonons, permittivity and Born charges with their ground state (8 atoms, 5×5×5 k-mesh, further k-points of its own for the field's response): 4.8 min on 16 vCPUs (Intel Xeon).", "r²SCAN single point with Berry-phase polarisation, 5 runs (8 atoms, 6×6×6 k-mesh): 38 to 41 s each on 4 vCPUs (Intel Xeon), summing to 3.3 min.", "r²SCAN single point with Berry-phase polarisation, 4 runs (8 atoms, 6×6×6 k-mesh): 17 to 24 s each on 16 vCPUs (Intel Xeon), summing to 78 s.", "Together these used 1.8 vCPU-hours."]}}